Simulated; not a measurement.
{"formula": "YMn2BC", "space_group": "Cm", "property": "magnetic ground state among collinear orders", "method": {"name": "r²SCAN", "program": "dft", "known_error": "On metals of V to Ni other than oxides and halides in our tests, it told rightly whether a magnet has a net moment or is an antiferromagnet in 82 of 96, made strong magnets' net moments 14% too large on average, and gave moments to 13 of 22 that have no magnetic order. Its competing phases and elements may have used any of our builds. Put on one zero, their energies agreed within 0.13 meV per atom in nine of ten, but about one magnetic run in fifty ended in another state."}, "notes": ["The moments are spins alone, and a site's is that within a sphere whose radius is about 0.4 of its atom's shortest bond.", "A label such as Mn3 counts that element's sites, in the structure's order.", "The polarisation is averaged over about 0.1 eV.", "Moments that are too large can reverse the polarisation's sign, as they do in iron.", "The crystal's structure is within 0.1 Å of space group C2/m.", "In our tests r²SCAN made most magnetic metals' net moments too large, a few by over half. A weak moment can be several times too large, and even a large one may not be real."], "caution": "Some of these results are doubtful; see the notes after them.", "values": {"magnetic_order": "ferrimagnetic", "kind_of_order_is_decided_in_this_method": true, "net_moment_μB_per_formula_unit": 1.06, "magnetisation_T": 0.2, "site_moments_μB": {"Mn3": 1.43, "Mn2": 1.26, "Mn1": 2.22, "Mn4": -2.61, "B1": -0.08, "B2": -0.15, "C2": -0.19}, "spin_polarisation_at_fermi_level_percent": 5, "list_of_orders": [{"order": "spins opposed in 2/3 of the Mn–Mn pairs at 2.49 Å, none at 3.48 Å and none at 3.69 Å", "energy_meV_per_magnetic_atom": -102}, {"order": "spins opposed in 2/3 of the Mn–Mn pairs at 2.49 Å, none at 3.48 Å and all at 3.69 Å", "energy_meV_per_magnetic_atom": -91}, {"order": "spins opposed in all of the Mn–Mn pairs at 2.49 Å, none at 3.48 Å and all at 3.69 Å", "energy_meV_per_magnetic_atom": -56}, {"order": "the ground state's order (spins opposed in half of the Mn–Mn pairs at 2.49 Å, none at 3.48 Å and half at 3.69 Å)", "energy_meV_per_magnetic_atom": -51}, {"order": "parallel spins", "energy_meV_per_magnetic_atom": 0}]}, "structure": {"cell": {"a": 10.265, "b": 3.516, "c": 6.809, "beta": 91.47}, "sites": [["Y", "2a", 0, 0, 0], ["Y", "2a", 0.0871, 0, 0.4952], ["Mn", "2a", 0.3626, 0, 0.3123], ["Mn", "2a", 0.3716, 0, 0.6831], ["Mn", "2a", 0.7202, 0, 0.8147], ["Mn", "2a", 0.7208, 0, 0.1841], ["B", "2a", 0.2783, 0, 0.9645], ["B", "2a", 0.8153, 0, 0.5257], ["C", "2a", 0.5398, 0, 0.2498], ["C", "2a", 0.5452, 0, 0.7484]], "relaxed_in": "r²SCAN", "starting_structure": "a calculated one from the Alexandria database"}, "ground_state": {"method": "r²SCAN", "program": "dft", "energy_above_hull_meV_per_atom": 54}, "notes_on_the_results": {"notes": ["By their coarse meshes of k-points, the list's energies can be several meV off.", "The crystal's relaxation began in space group Cmcm with 10 atoms in the primitive cell, and didn't keep that symmetry.", "Spins are opposed in all of the Mn1–Mn4 pairs at 2.43 Å and in all of the Mn3–Mn4 pairs at 2.52 Å.", "This is the lowest state found from 20 collinear starts. The list's distances and energies, per Mn, are from rougher runs with fewer k-points, on the structure relaxed from parallel spins. With the two compared states relaxed and with the full k-points, this state lies 118 meV per Mn below parallel spins. The order that is lowest in the list ends 4.9 meV per Mn above this one. The list leaves out further states, from −48 up.", "This order ends lower than in the list, after a relaxation that strains the crystal by up to 1.6% and shifts atoms by up to 0.23 Å."]}}